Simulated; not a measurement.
{"formula": "Ag2MnV2Se6", "space_group": "C2/m", "property": "plasma frequency and Fermi velocity", "method": {"name": "r²SCAN", "program": "The DFT code and BoltzTraP2 26.3.1", "known_error": "In our tests on 28 metals, its plasma frequencies missed the measured ones by 13% in the median and were mostly too high, most of all in the magnets Fe and FeSn, at 1.7 and 2.6 times the measured."}, "notes": ["BoltzTraP2 interpolated the bands from 589 irreducible k-points. The sums over the Fermi surface are at 300 K, without spin–orbit coupling. The plasma frequency is Drude's, unscreened. All electrons are taken to have one mean free path λ, which isn't calculated. Correlations that make electrons heavier are left out.", "These are the figures of the magnetic order that is given, and can change much with that order.", "The remaining notes are on the crystal's structure and ground state.", "r²SCAN can give a metal moments that are too large, or that the real one lacks, and can choose the wrong order."], "caution": "Some of these results are doubtful; see the notes after them.", "structure": {"cell": {"a": 6.406, "b": 10.834, "c": 7.405, "beta": 94.22}, "sites": [["Ag", "4g", 0, 0.141, 0], ["Mn", "2c", 0, 0, 0.5], ["V", "4h", 0, 0.3551, 0.5], ["Se", "4i", 0.3457, 0, 0.7074], ["Se", "8j", 0.1448, 0.1694, 0.3188]], "relaxed_in": "r²SCAN", "starting_structure": "a calculated one from the Alexandria database"}, "values": {"plasma_frequency_eV": 0.32, "rms_fermi_velocity_1e5_m_per_s": 1.16, "resistivity_times_mean_free_path_1e-16_ohm_m2": 599, "lowest_plasma_frequency_eV": 0.25, "highest_plasma_frequency_eV": 0.37, "resistivity_times_mean_free_path_along_best_axis_1e-16_ohm_m2": 419, "resistivity_times_mean_free_path_along_worst_axis_1e-16_ohm_m2": null, "spin_polarisation_of_current_percent": 100}, "ground_state": {"method": "r²SCAN", "program": "dft", "energy_above_hull_meV_per_atom": 37, "magnetic_order": "ferromagnetic", "kind_of_order_is_decided_in_this_method": false}, "notes_on_the_results": {"notes": ["The plasma frequency is 0.37 eV along b, 0.32 at 10° from the normal to the bc plane and 0.25 at 10° from c, with a root mean square of 0.32.", "The resistivity times λ is 419 × 10⁻¹⁶ Ω m² along b, 608 at 6° from the normal to the bc plane and 1000 at 6° from c, with a harmonic mean of 599. A product of over 999 isn't given as a value, since it is only rough, and the k-mesh's noise can make it far too low.", "The mean plasma frequency is 0.32 eV for the majority spin and 0.00 eV for the minority spin, which add in squares. In these sums the two spins have 0.07 and 0.00 states per eV and atom. With one relaxation time, the current's spin polarisation is 100%, in favour of the majority spin.", "In this method it has few carriers, whose number rests on a slight overlap of the bands, so these figures are only rough.", "The remaining notes are on the crystal's structure and ground state.", "The magnetic order is undecided, since the lowest states are too close to rank with confidence.", "The ground state's bands, in r²SCAN, touch or overlap only slightly, and that functional can close a real gap."]}, "run_times": {"this_property": ["r²SCAN single point with band energies, 6 runs (11 atoms, 384 k-points, spin-polarised): from 42 s (bands at 90 k-points) to 64 s (bands at 320 k-points) on 16 vCPUs (AMD EPYC), summing to 5.2 min.", "BoltzTraP2, band interpolation and Boltzmann transport, 3 runs (11 atoms, 8 bands): from 4 s (90 irreducible k-points) to 4 s (589 irreducible k-points) on 4 vCPUs (AMD EPYC), summing to 12 s.", "Together these used 85 vCPU-minutes."]}}